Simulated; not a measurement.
{"formula": "Ba2CaIrO6", "space_group": "Fm-3m", "property": "orbital make-up of the electronic states", "method": {"name": "r²SCAN, with Löwdin's projections of the states", "program": "our DFT code", "known_error": "In our tests on 61 crystals, our DFT code and VASP agreed within 0.05 eV on a centre and 1 point on a share nine times in ten, but another choice of orbitals often changes a share by 10 to 60% of itself, and typically moves a centre by 0.1 eV, or by 0.3 for an early metal's d and 0.7 for a metal's p."}, "notes": ["Our DFT code projects the states on free atoms' orbitals, made orthogonal by Löwdin's method, and our own script averages over energy, so counts and shares are approximate.", "A shell's centre is the mean energy of the middle 80% of its filled states, over all its element's atoms, and its marks are the means around their 10% and 90% points. Its count includes its share of the bonds, so a formally empty shell has one too.", "What a shell has below the lowest energy that is counted, as in the 2s bands of N, O and F, is left out, so its count can be short.", "Energies are from the valence-band top, and states are counted down to −12 eV, or −17 for Ba 5p. A shell may have gaps between its marks, so its centre is a mean and needn't be a level. Weight in a distant band can pull a mark far out, and the centre too.", "The shares of the highest filled and the lowest empty state are means over any states that are degenerate with them. Those within 0.3 eV can differ, since a flatter band nearby can outweigh that state.", "The rest of the states lies in shells that aren't named, such as most elements' outer s, or in no orbital, as between the atoms. Most metals' empty p shells aren't projected on, so their neighbours' counts and shares take in part of that weight.", "The empty d shells of Ba and Ca are projected on for the shares, and not for the counts.", "The d shells of Ba and Ca are wide enough to take in part of the neighbours' states, so their weight in the filled states can be too high.", "These states are calculated without spin–orbit coupling, which would split Ba 5p and Ir 5d.", "The remaining notes are on the crystal's structure and ground state.", "The magnetic orders were compared without spin–orbit coupling, which is strong on Ir, and can change which is lowest.", "r²SCAN can choose the wrong magnetic order, or give one to a crystal that really has none."], "caution": "The crystal's structure or ground state is in some doubt; see the notes after the results.", "values": {"filled_shells": {"Ba 5p": {"electrons_per_atom": 5.9, "centre_eV": -11.48, "lower_mark_eV": -11.7, "upper_mark_eV": -10.9}, "Ir 5d": {"electrons_per_atom": 6.0, "centre_eV": -5.13, "lower_mark_eV": -6.3, "upper_mark_eV": -0.4}, "O 2p": {"electrons_per_atom": 5.1, "centre_eV": -2.64, "lower_mark_eV": -5.7, "upper_mark_eV": -0.9}}, "shares_within_0.3_eV_of_the_valence_band_top_percent": {"O 2p": 58, "Ir 5d": 35, "Ba 5d": 3, "Ca 3d": 1, "the rest": 3}, "shares_within_0.3_eV_of_the_conduction_band_bottom_percent": {"Ir 5d": 50, "O 2p": 36, "Ca 3d": 6, "Ba 5d": 5, "the rest": 3}, "shares_of_the_highest_filled_state_percent": {"O 2p": 60, "Ir 5d": 35, "Ba 5d": 3, "the rest": 2}, "shares_of_the_lowest_empty_state_percent": {"Ir 5d": 52, "O 2p": 30, "Ca 3d": 8, "Ba 5d": 6, "the rest": 4}}, "structure": {"cell": {"a": 8.37}, "sites": [["Ba", "8c", 0.25, 0.25, 0.25], ["Ca", "4a", 0, 0, 0], ["Ir", "4b", 0.5, 0.5, 0.5], ["O", "24e", 0.2698, 0, 0]], "relaxed_in": "r²SCAN", "starting_structure": "a measured one from the Crystallography Open Database"}, "ground_state": {"method": "r²SCAN", "program": "our DFT code", "energy_above_hull_meV_per_atom": 0, "magnetic_order": "antiferromagnetic"}, "notes_on_the_results": {"notes": ["The highest energy at which Ba 5p holds most of the states is −11.26 eV, and the next band begins 4.70 eV above that.", "The remaining notes are on the crystal's structure and ground state.", "Without a U, the gap in r²SCAN of a compound with moments on an open d shell can be several times too narrow."]}, "run_times": {"this_property": ["Our DFT code, r²SCAN single point with density of states, 2 runs (20 atoms, 100 k-points, 700-point k-mesh for the density of states, spin-polarised): 36 to 40 s each on 16 vCPUs (AMD EPYC).", "Of these, the runs added for the analysis of the shells used 9.6 vCPU-minutes.", "Of these, the runs added for the analysis of the band edges used 11 vCPU-minutes."]}}